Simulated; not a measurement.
{"formula": "LiRuF6", "space_group": "R-3", "property": "surface energy and band edges", "of": {"face": "(0 0 0 1)", "termination": "half a plane of Li, with 3 F at 1.17 Å beneath it as cut"}, "method": {"name": "r²SCAN on a slab, with HSE06 for the band edges that are marked so", "program": "dft", "known_error": "Magnets with a gap are untested, and on ten faces of other crystals ionisation energies were on average 0.8 eV too low in r²SCAN and 0.4 eV off in HSE06, and up to 1.7 and 1.1 too low."}, "notes": ["The slab was started in the crystal's magnetic order, and no other was tried at the face.", "The band edges are the crystal's own, and leave out the face's states in the gap.", "The moments are sizes, for each element's outermost atoms, however deep those lie. Each is within a sphere whose radius is about 0.4 of its atom's shortest bond, so a change in that bond at the face changes the value by that alone.", "The cut leaves half of one plane on each side, and a face that ends in a whole plane can have very different values.", "The cut breaks 13.7 Li–F (2.01 Å) bonds per nm², for the two new faces together.", "The slab's atoms weren't shaken in DFT, so any distortion that orders the orbitals at the face may have been missed. In our tests with a U on six faces whose ions have a choice of orbitals, shaking lowered two surface energies, by 12 and 23%.", "The slab is bare and stoichiometric. A learned potential (PET-OMat) chose its cut and starting positions, from which r²SCAN relaxed it, with its middle held. A reconstruction may have been missed.", "The remaining notes are on the crystal's structure and ground state.", "r²SCAN can choose the wrong magnetic order, or give one to a crystal that really has none."], "caution": "Some of these results are doubtful; see the notes after them.", "values": {"surface_energy_J_per_m2": 0.26, "ionisation_energy_eV": 9.49, "electron_affinity_eV": 7.48, "ionisation_energy_hse06_eV": 10.89, "electron_affinity_hse06_eV": 7.26, "gap_at_face_eV": 1.58, "filled_surface_states_above_valence_top_eV": 0.32, "empty_surface_states_below_conduction_bottom_eV": 0.1, "tensile_surface_stress_averaged_over_directions_N_per_m": -0.1, "outer_atoms_move_out_from_slab_middle_A": {"Li": -2.21}, "moment_within_spheres_of_topmost_atoms_μB": {"Ru": 1.55}, "their_moment_within_spheres_in_the_crystal_μB": {"Ru": 1.62}}, "structure": {"cell": {"a": 5.026, "c": 13.505}, "sites": [["Li", "3a", 0, 0, 0], ["Ru", "3b", 0, 0, 0.5], ["F", "18f", 0.0141, 0.3831, 0.2467]], "relaxed_in": "r²SCAN", "starting_structure": "a calculated one from the Materials Project", "slab": {"atoms": 80, "thickness_A": 22.5, "surface_cell": {"a": 5.03, "b": 8.71, "gamma": 90.0}}}, "ground_state": {"method": "r²SCAN", "program": "dft", "energy_above_hull_meV_per_atom": 0, "magnetic_order": "antiferromagnetic"}, "notes_on_the_results": {"notes": ["Relaxing forms new Li–F bonds of 2.03 Å in place of severed ones.", "It moves Li atoms by up to 2.2 Å, so the values are of a face that has rearranged, and may no longer end as it was cut.", "The remaining notes are on the crystal's structure and ground state.", "Without a U, the gap in r²SCAN of a compound with moments on an open d shell can be several times too narrow.", "The ground state leaves out spin–orbit coupling, which is strong on Ru, and can change or remove the moments, and with them the order and any gap."]}, "run_times": {"this_property": ["The learned potential PET-OMat, first guess at the structure, which DFT may not use (16 atoms): 24 s on 4 vCPUs (AMD EPYC).", "The learned potential PET-OMat, screening and relaxations of candidate slabs, 4 runs: from 1.7 min (at most 96 atoms, 1 face) to 8.2 min (at most 96 atoms, 13 faces) on 16 vCPUs, summing to 19 min.", "r²SCAN relaxation in a fixed cell (32 atoms, 12 k-points, spin-polarised, cell with vacuum, 6 steps): 3.0 min on 4 vCPUs (Intel Xeon Platinum 8259CL).", "r²SCAN single point, 2 runs (spin-polarised): 23 s (16 atoms, 4×4×4 k-mesh) and 97 s (32 atoms, 16 k-points, cell with vacuum) on 4 vCPUs (Intel Xeon).", "r²SCAN relaxation in a fixed cell, 5 runs (spin-polarised, cell with vacuum): from 38 s (48 atoms, 12 k-points, 6 steps) to 1.8 min (80 atoms, 8 k-points, 5 steps) on 16 vCPUs, summing to 5.3 min.", "r²SCAN single point, 10 runs (spin-polarised): from 7 s (16 atoms, 72 k-points) to 95 s (80 atoms, 12 k-points, cell with vacuum) on 16 vCPUs, summing to 6.1 min.", "r²SCAN single point with band energies, 3 runs (spin-polarised, cell with vacuum): from 54 s (48 atoms, 12 k-points, bands at 29 k-points) to 3.0 min (80 atoms, 12 k-points, bands at 29 k-points) on 16 vCPUs, summing to 4.9 min.", "r²SCAN single point with band energies (16 atoms, 32 k-points, bands at 1 k-point, spin-polarised): 11 s on 4 vCPUs (Intel Xeon).", "HSE06 single point (16 atoms, 32 k-points, spin-polarised): 18 s on 16 vCPUs (AMD EPYC).", "HSE06 single point, 3 runs (spin-polarised, cell with vacuum): from 78 s (32 atoms, 6 k-points) to 3.0 min (48 atoms, 6 k-points) on 16 vCPUs (Intel Xeon), summing to 5.7 min.", "Together these used 11 vCPU-hours.", "These runs were for 3 cuts of its faces together."]}}